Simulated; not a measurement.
{"formula": "C23H28NO3P", "space_group": "P1", "property": "Bader charges", "method": {"name": "r²SCAN+rVV10, with Bader's analysis of an all-electron density by linearised augmented plane waves (LAPW), on the structure that was relaxed by PAW", "program": "dft", "known_error": "We give no figure for the error by LAPW, which is used since the crystal has a C–C bond under 1.3 Å. How the electrons of a short C–C bond, triple or double, are divided between its two carbons is sensitive to the method and the basis, so those carbons' own charges are less sure than an element's mean."}, "notes": ["Sites are numbered by element in the order of the structure's list, and are given only where an element's atoms differ by 0.05 e or more.", "A Bader charge is not an oxidation state: in a salt it's usually smaller, and in an alloy it also counts how the atoms share the space.", "Our own script averages the atoms' charges, and gives any maximum of the density on a bond between two like atoms of a non-metal or metalloid to those atoms.", "The remaining notes are on the crystal's structure and ground state.", "In a crystal of molecules, the gap in r²SCAN+rVV10 was typically 35 to 45% narrower than by G₀W₀ in our tests."], "values": {"mean_charges_e": {"C": 0.07, "H": 0.02, "P": 3.8, "O": -1.43, "N": -1.6}, "charges_of_unlike_sites_e": {"C1": 0.36, "C2": -0.02, "C3": 0.45, "C4": -0.02, "C5": -0.04, "C6": 0.02, "C7": 0.08, "C8": 0.02, "C9": -0.02, "C10": 0.22, "C11": 0.41, "C12": 0.02, "C13": -0.02, "C14": 0.08, "C15": 0.03, "C16": 0.08, "C17": -0.01, "C18": -0.02, "C19": -0.03, "C20": -0.03, "C21": -0.03, "C22": 0.03, "C23": -0.03, "H1": 0.03, "H2": 0.05, "H3": 0.0, "H4": -0.01, "H5": 0.03, "H6": 0.02, "H7": 0.07, "H8": 0.02, "H9": 0.02, "H10": 0.01, "H11": 0.05, "H12": 0.0, "H13": -0.01, "H14": 0.0, "H15": 0.0, "H16": 0.01, "H17": 0.03, "H18": 0.03, "H19": -0.02, "H20": 0.05, "H21": 0.0, "H22": 0.03, "H23": 0.04, "H24": -0.02, "H25": 0.06, "H26": 0.0, "H27": 0.03, "H28": 0.04, "O1": -1.38, "O2": -1.52, "O3": -1.37}, "mean_basin_volumes_Å3": {"C": 10.4, "H": 6.8, "P": 3.1, "O": 15.8, "N": 11.6}}, "structure": {"cell": {"a": 5.722, "b": 9.587, "c": 9.875, "alpha": 109.5, "beta": 93.95, "gamma": 97.87}, "sites": [["C", "1a", 0, 0, 0], ["C", "1a", 0.003, 0.9202, 0.1078], ["C", "1a", 0.1365, 0.0707, 0.6631], ["C", "1a", 0.1702, 0.7555, 0.2118], ["C", "1a", 0.1764, 0.833, 0.1154], ["C", "1a", 0.2465, 0.3054, 0.6183], ["C", "1a", 0.3497, 0.186, 0.6622], ["C", "1a", 0.3542, 0.1821, 0.1035], ["C", "1a", 0.4165, 0.5231, 0.392], ["C", "1a", 0.4505, 0.2835, 0.2114], ["C", "1a", 0.4847, 0.2536, 0.8166], ["C", "1a", 0.5072, 0.1102, 0.5503], ["C", "1a", 0.5027, 0.6423, 0.5188], ["C", "1a", 0.5485, 0.4078, 0.337], ["C", "1a", 0.5994, 0.5351, 0.9035], ["C", "1a", 0.6903, 0.3854, 0.8485], ["C", "1a", 0.7236, 0.6497, 0.5918], ["C", "1a", 0.772, 0.4171, 0.4107], ["C", "1a", 0.8166, 0.8491, 0.2926], ["C", "1a", 0.8245, 0.929, 0.1981], ["C", "1a", 0.8583, 0.5376, 0.5369], ["C", "1a", 0.8859, 0.3858, 0.9624], ["C", "1a", 0.9896, 0.7622, 0.3], ["H", "1a", 0.0127, 0.1239, 0.7353], ["H", "1a", 0.0431, 0.0147, 0.5541], ["H", "1a", 0.1346, 0.2519, 0.5143], ["H", "1a", 0.1385, 0.3648, 0.6982], ["H", "1a", 0.2436, 0.5152, 0.3351], ["H", "1a", 0.3065, 0.6886, 0.217], ["H", "1a", 0.3157, 0.8251, 0.0453], ["H", "1a", 0.387, 0.3871, 0.6051], ["H", "1a", 0.3575, 0.29, 0.8939], ["H", "1a", 0.405, 0.065, 0.4426], ["H", "1a", 0.3971, 0.729, 0.5622], ["H", "1a", 0.4633, 0.5483, 0.8282], ["H", "1a", 0.5271, 0.547, 1.0059], ["H", "1a", 0.5728, 0.0179, 0.5734], ["H", "1a", 0.6599, 0.1902, 0.5466], ["H", "1a", 0.7458, 0.6284, 0.925], ["H", "1a", 0.6753, 0.8546, 0.361], ["H", "1a", 0.6899, 0.9974, 0.1931], ["H", "1a", 0.7671, 0.3769, 0.7479], ["H", "1a", 0.7879, 0.7421, 0.6916], ["H", "1a", 0.8157, 0.3969, 0.0652], ["H", "1a", 0.8752, 0.3287, 0.3678], ["H", "1a", 0.8893, 0.0871, 0.0305], ["H", "1a", 0.9641, 0.2841, 0.9306], ["H", "1a", 0.9228, 0.9224, 0.8928], ["H", "1a", 1.0262, 0.4821, 0.9817], ["H", "1a", 0.9827, 0.701, 0.3746], ["H", "1a", 1.0317, 0.5447, 0.5928], ["P", "1a", 0.3894, 0.9926, 0.8469], ["O", "1a", 0.2052, 0.95, 0.7072], ["O", "1a", 0.4937, 0.8634, 0.8527], ["O", "1a", 0.5766, 0.1291, 0.8475], ["N", "1a", 0.2384, 0.0719, 0.9856]], "relaxed_in": "r²SCAN+rVV10", "starting_structure": "a measured one from the Crystallography Open Database"}, "ground_state": {"method": "r²SCAN+rVV10", "program": "dft", "energy_above_hull_meV_per_atom": 180, "magnetic_order": "none"}, "notes_on_the_results": {"notes": ["The basins leave out 2% of the cell, where the density is under 0.001 electrons per bohr³."]}, "run_times": {"this_property": ["r²SCAN+rVV10 all-electron LAPW single point with Bader charges (56 atoms, 96 k-points): 7.8 min on 16 vCPUs (Intel Xeon)."]}}